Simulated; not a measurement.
{"formula": "CuIn2AsSe2", "space_group": "I-4m2", "property": "orbital make-up of the electronic states", "method": {"name": "r²SCAN+rVV10, with Löwdin's projections of the states", "program": "our DFT code", "known_error": "In our tests on 61 crystals, our DFT code and VASP agreed within 0.05 eV on a centre and 1 point on a share nine times in ten, but another choice of orbitals often changes a share by 10 to 60% of itself, and typically moves a centre by 0.1 eV, or by 0.3 for an early metal's d and 0.7 for a metal's p."}, "notes": ["Our DFT code projects the states on free atoms' orbitals, made orthogonal by Löwdin's method, and our own script averages over energy, so counts and shares are approximate.", "A shell's centre is the mean energy of the middle 80% of its filled states, over all its element's atoms, and its marks are the means around their 10% and 90% points. Its count includes its share of the bonds, so a formally empty shell has one too.", "Energies are from the Fermi level, and states are counted down to −12 eV, or −17 for In 5s, In 5p, As 4s, As 4p and Se 4p. A shell may have gaps between its marks, so its centre is a mean and needn't be a level. Weight in a distant band can pull a mark far out, and the centre too.", "Densities of states are of both spins, and are converged to about 5%, except beside narrow peaks and in dips. Those at the Fermi level are averaged over about 0.1 eV, so beside a steep edge they take in its tail.", "The rest of the states lies in shells that aren't named, such as most elements' outer s, or in no orbital, as between the atoms. Most metals' empty p shells aren't projected on, so their neighbours' counts and shares take in part of that weight.", "These states are calculated without spin–orbit coupling, which would split In 5p and Se 4p.", "The remaining notes are on the crystal's structure and ground state.", "r²SCAN+rVV10 puts Cu's and Ag's filled d levels too high, so such a compound's gap is typically 0.6 to 1.1 eV too narrow, and can close."], "structure": {"cell": {"a": 4.189, "c": 17.451}, "sites": [["Cu", "2a", 0, 0, 0], ["In", "4e", 0, 0, 0.3391], ["As", "2c", 0, 0.5, 0.25], ["Se", "4f", 0, 0.5, 0.57]], "relaxed_in": "r²SCAN+rVV10", "starting_structure": "a calculated one from the Materials Project"}, "values": {"filled_shells": {"Cu 3d": {"electrons_per_atom": 9.8, "centre_eV": -1.73, "lower_mark_eV": -3.5, "upper_mark_eV": -0.7}, "In 5s": {"electrons_per_atom": 1.0, "centre_eV": -6.52, "lower_mark_eV": -12.3, "upper_mark_eV": -3.4}, "In 5p": {"electrons_per_atom": 1.6, "centre_eV": null, "lower_mark_eV": null, "upper_mark_eV": -1.7}, "As 4s": {"electrons_per_atom": 1.5, "centre_eV": -11.21, "lower_mark_eV": -13.0, "upper_mark_eV": -7.4}, "As 4p": {"electrons_per_atom": 3.8, "centre_eV": -3.23, "lower_mark_eV": -6.3, "upper_mark_eV": -1.4}, "Se 4p": {"electrons_per_atom": 4.6, "centre_eV": -3.64, "lower_mark_eV": -5.8, "upper_mark_eV": -1.0}}, "states_at_the_fermi_level_per_eV_per_atom": 0.004, "mean_states_per_eV_per_atom_in_ranges_from_the_fermi_level": {"−1.5 to 0 eV": 0.64, "−0.3 to 0 eV": 0.17, "0 to 0.3 eV": 0.001, "0 to 1.5 eV": 0.074}, "shares_at_the_fermi_level_percent": {"Cu 3d": 43, "Se 4p": 40, "As 4p": 12, "In 5p": 1, "the rest": 3}, "states_at_the_fermi_level_per_eV_per_atom_of_its_element": {"Cu 3d": 0.01, "In 5s": 0.0, "In 5p": 0.0, "As 4s": 0.0, "As 4p": 0.003, "Se 4p": 0.005}}, "ground_state": {"method": "r²SCAN+rVV10", "program": "our DFT code", "energy_above_hull_meV_per_atom": 9, "magnetic_order": "none"}, "notes_on_the_results": {"notes": ["Part of In 5p lies far down, among the s bands, which pull its lower mark down to −13.0 eV, and can pull its centre too, which comes out at −5.29 eV, so neither is given as a value.", "Within 1.5 eV of the Fermi level the density of states, per eV and atom and averaged over about 0.1 eV, is highest (1.60) at the lower end of that range. Unaveraged, it is under 0.002, as in a gap or a very light band, from about −0.03 to +0.23 eV."]}, "run_times": {"this_property": ["Our DFT code, r²SCAN+rVV10 single point with density of states (6 atoms, 9×9×9 k-mesh, 16×16×16 k-mesh for the density of states): 32 s on 16 vCPUs (AMD EPYC)."]}}